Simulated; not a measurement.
{"formula": "Sr4Ca3MnO8", "space_group": "R-3m", "property": "band gap", "method": {"name": "HSE06, without phonons or spin–orbit coupling", "program": "dft"}, "notes": ["Excitations within a partly filled d shell can absorb light far below this gap.", "The remaining notes are on the crystal's structure and ground state.", "r²SCAN+U can choose the wrong magnetic order, or give one to a crystal that really has none."], "caution": "The crystal's structure or ground state is in some doubt; see the notes after the results.", "structure": {"cell": {"a": 6.975, "c": 17.125}, "sites": [["Sr", "3a", 0, 0, 0], ["Sr", "9e", 0.5, 0, 0], ["Ca", "9d", 0.5, 0, 0.5], ["Mn", "3b", 0, 0, 0.5], ["O", "6c", 0, 0, 0.2449], ["O", "18h", 0.1648, 0.8352, 0.5774]], "relaxed_in": "r²SCAN+U (U = 1.7 eV on Mn)", "starting_structure": "a calculated one from the Alexandria database"}, "values": {"band_gap_eV": 4.06, "gap_type": null, "least_direct_gap_eV": null, "sizes_of_the_largest_moments_within_atomic_spheres_μB": {"Mn": 4.44}}, "ground_state": {"method": "r²SCAN+U", "program": "dft", "energy_above_hull_meV_per_atom": 62, "band_gap_eV": 3.15, "magnetic_order": "antiferromagnetic", "kind_of_order_is_decided_in_this_method": false}, "notes_on_the_results": {"notes": ["Whether the gap is direct is left open, since the calculated cell, of 32 atoms, is nearly 8 copies of a smaller one, whose bands it folds together.", "The remaining notes are on the crystal's structure and ground state.", "The magnetic order is undecided, since the lowest states are too close to rank with confidence.", "The gap depends on the order: in r²SCAN+U and on the same k-points, another state, with a net moment of 5.0 μB per formula unit, has a gap that is 0.13 eV narrower."], "on_the_method": {"known_error": "We have no test on such salts of divalent manganese, and in our tests on ten ionic halides without moments, to which it gave 4 to 6 eV, HSE06 was 1.1 to 2.6 eV narrower than the measured band gap."}}, "run_times": {"this_property": ["HSE06 single point with band energies (32 atoms, 12 k-points, bands at 7 k-points, spin-polarised): 98 s on 16 vCPUs (AMD EPYC)."]}}